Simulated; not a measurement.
{"formula": "Ca2MnNpO6", "space_group": "R-3", "property": "effective masses", "method": {"name": "r²SCAN+U without spin–orbit coupling or phonons, as the bare bands' conductivity masses, averaged over each edge's carriers at 300 K", "program": "The DFT code and BoltzTraP2 26.3.1", "known_error": "We have no test on magnets or on bands as narrow as its electrons', whose masses depend strongly on the functional and the U, and whose real carriers often hop as small polarons."}, "notes": ["A carrier's mass is the harmonic mean over directions.", "The distance to the next band is the least at one k-point, among the states within 0.1 eV of the edge.", "A density-of-states mass is that of one band with both spins which would hold as many carriers.", "The moments are held in their order, which a real crystal may have lost at 300 K. Another order, even of nearly the same energy, can halve or double a heavy mass.", "These masses can depend strongly on the U, and with the same U two codes differed by a quarter in one of our tests. Real carriers in such a crystal may hop as small polarons, which are left out.", "In reality an actinide's 5f bands are much changed by spin–orbit coupling and by correlation, which are left out, so the figures for any edge that is made of them are only a rough guide.", "Coordinates of k are in the reciprocal axes of the conventional cell.", "The remaining notes are on the crystal's structure and ground state.", "A partly filled 5f shell has several states in r²SCAN, and a calculation can end in one that is up to 0.1 eV per atom above the lowest, with another gap and another ranking of the magnetic orders.", "The ground state's moments on neptunium are the spins alone, without the orbital moments that spin–orbit coupling brings. The real moments on neptunium, and their order, may be quite different, or they may vanish.", "r²SCAN puts the filled 5f levels of neptunium too high and the empty ones too low, so the real gap may be much wider than r²SCAN's, as it was by 1.5 to 2 eV in our tests of three dioxides.", "r²SCAN+U can choose the wrong magnetic order, or give one to a crystal that really has none."], "values": {"electron_mass_mₑ": 3.1, "electron_masses_by_direction_mₑ": {"in the ab plane": 3.2, "along c": 2.8}, "electron_density_of_states_mass_mₑ": 1.7, "effective_density_of_conduction_states_at_300_K_per_cm3": 5.7e+19, "conduction_bottom_at": "zone-boundary point k = (0, 0, 1.5)", "distance_to_the_next_conduction_band_of_its_spin_eV": 0.16, "distance_to_the_conduction_bottom_of_the_other_spin_eV": 0.33, "hole_mass_mₑ": 2.4, "hole_masses_by_direction_mₑ": {"in the ab plane": 3.6, "along c": 1.5}, "hole_density_of_states_mass_mₑ": 3.4, "effective_density_of_valence_states_at_300_K_per_cm3": 1.6e+20, "valence_top_at": "zone-boundary point k = (0, 0.5, 1)", "distance_to_the_next_valence_band_of_its_spin_eV": 0.1, "distance_to_the_valence_top_of_the_other_spin_eV": 1.78}, "structure": {"cell": {"a": 5.735, "c": 13.959}, "sites": [["Ca", "6c", 0, 0, 0.2293], ["Mn", "3a", 0, 0, 0], ["Np", "3b", 0, 0, 0.5], ["O", "18f", 0.003, 0.4039, 0.7548]], "relaxed_in": "r²SCAN+U (U = 1.7 eV on Mn)", "starting_structure": "a calculated one from the Alexandria database"}, "ground_state": {"method": "r²SCAN+U", "program": "dft", "energy_above_hull_meV_per_atom": 53, "magnetic_order": "ferromagnetic"}, "run_times": {"this_property": ["r²SCAN+U single point with band energies, 5 runs (10 atoms, 7×7×7 k-mesh, spin-polarised): from 21 s (bands at 74 k-points) to 43 s (bands at 296 k-points) on 16 vCPUs (Intel Xeon), summing to 2.8 min.", "BoltzTraP2, band interpolation and Boltzmann transport (10 atoms, 7 bands, 591 irreducible k-points): 11 s on 4 vCPUs (Intel Xeon).", "Together these used 46 vCPU-minutes."]}}